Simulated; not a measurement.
{"formula": "IrTe2", "space_group": "Pa-3", "property": "orbital make-up of the electronic states", "method": {"name": "r²SCAN, with Löwdin's projections of the states", "program": "our DFT code", "known_error": "In our tests on 61 crystals, our DFT code and VASP agreed within 0.05 eV on a centre and 1 point on a share nine times in ten, but another choice of orbitals often changes a share by 10 to 60% of itself, and typically moves a centre by 0.1 eV, or by 0.3 for an early metal's d and 0.7 for a metal's p."}, "notes": ["Our DFT code projects the states on free atoms' orbitals, made orthogonal by Löwdin's method, and our own script averages over energy, so counts and shares are approximate.", "A shell's centre is the mean energy of the middle 80% of its filled states, over all its element's atoms, and its marks are the means around their 10% and 90% points. Its count includes its share of the bonds, so a formally empty shell has one too.", "Energies are from the Fermi level, and states are counted down to −12 eV, or −17 for Te 5s and Te 5p. A shell may have gaps between its marks, so its centre is a mean and needn't be a level. Weight in a distant band can pull a mark far out, and the centre too.", "Densities of states are of both spins, and are converged to about 5%, except beside narrow peaks and in dips. Those at the Fermi level are averaged over about 0.1 eV, so beside a steep edge they take in its tail.", "The rest of the states lies in shells that aren't named, such as most elements' outer s, or in no orbital, as between the atoms. Most metals' empty p shells aren't projected on, so their neighbours' counts and shares take in part of that weight.", "These states are calculated without spin–orbit coupling, which would split Ir 5d and Te 5p."], "caution": "The crystal's structure or ground state is in some doubt; see the notes after the results.", "values": {"filled_shells": {"Ir 5d": {"electrons_per_atom": 8.0, "centre_eV": -3.52, "lower_mark_eV": -5.9, "upper_mark_eV": -1.8}, "Te 5s": {"electrons_per_atom": 1.8, "centre_eV": -12.68, "lower_mark_eV": -14.1, "upper_mark_eV": -7.9}, "Te 5p": {"electrons_per_atom": 4.0, "centre_eV": -4.69, "lower_mark_eV": -7.3, "upper_mark_eV": -1.8}}, "states_at_the_fermi_level_per_eV_per_atom": 0.78, "mean_states_per_eV_per_atom_in_ranges_from_the_fermi_level": {"−1.5 to 0 eV": 0.22, "−0.3 to 0 eV": 0.76, "0 to 0.3 eV": 0.76, "0 to 1.5 eV": 0.63}, "shares_at_the_fermi_level_percent": {"Te 5p": 45, "Ir 5d": 41, "Te 5s": 9, "the rest": 5}, "states_at_the_fermi_level_per_eV_per_atom_of_its_element": {"Ir 5d": 0.96, "Te 5s": 0.1, "Te 5p": 0.53}}, "structure": {"cell": {"a": 6.502}, "sites": [["Ir", "4a", 0, 0, 0], ["Te", "8c", 0.3663, 0.3663, 0.3663]], "relaxed_in": "r²SCAN", "starting_structure": "a calculated one from the Materials Project"}, "ground_state": {"method": "r²SCAN", "program": "our DFT code", "energy_above_hull_meV_per_atom": 98, "magnetic_order": "none"}, "notes_on_the_results": {"notes": ["Within 1.5 eV of the Fermi level the density of states, per eV and atom and averaged over about 0.1 eV, is highest (0.92) at +0.95 eV. It stays above half of that from +0.73 to +1.38 eV. Within 1.5 eV of the Fermi level it is lowest (0.007) at the lower end of that range.", "The remaining notes are on the crystal's structure and ground state.", "The crystal lies 98 meV per atom above another structure of this formula, one from the Materials Project in space group Pnma.", "Another structure of this formula, a measured one (COD 9009106) in space group P-3m1, lies 61 meV per atom below the crystal."]}, "run_times": {"this_property": ["Our DFT code, r²SCAN single point with density of states (12 atoms, 6×6×6 k-mesh, 10×10×10 k-mesh for the density of states): 17 s on 16 vCPUs (AMD EPYC)."]}}